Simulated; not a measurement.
{"title": "Diffusion of Si through HfB₂, by Hf vacancies", "series": ["Guests in HfB₂, on the Hf site", "Si in conducting borides, oxides and phosphides, on a metal's site"], "method": "Plane-wave PAW DFT in our DFT code, in a neutral periodic cell of the ideal crystal, of fixed size, at 0 K, with no zero-point energy or spin–orbit coupling. The learned potential PET-OMat-S 1.0 proposed starting structures, and gives none of the values. r²SCAN relaxed them with quicker settings: a 2×2×2 k-mesh, a smearing of 0.2 eV, coarser grids, larger cores for a host's late metals, and plane waves that fade out around 390 eV. r²SCAN's energies are single points at those structures, on a 5×5×5 mesh (interpolated from a coarser one) with that cutoff at 390 eV and a search for lower electronic and magnetic states, and are extrapolated from a smearing of 0.1 eV to none. PBEsol, RPBE and optB86b-vdW gave single points on the coarse mesh, with spin only where r²SCAN has moments and with those structures stretched to each one's own lattice, and take r²SCAN's correction for the mesh. HSE06 did likewise at r²SCAN's lattice, for r²SCAN's lowest form and highest saddle alone, though a hybrid on so coarse a mesh is unreliable in a conductor.", "search": "The potential found 27 forms and tried 156 paths between them. r²SCAN then made 24 relaxations, screened the saddles that could matter by single points, and made 13 climbing-image elastic bands, from bent starts. No saddle's vibrations were calculated. The search allows one vacancy, within 5.7 Å of the guest, and at most one host atom on a wrong site, so it leaves out clusters of vacancies. This is diffusion through the perfect lattice, while in a real film grain boundaries are often much faster.", "definitions": "The migration barrier is the highest saddle of the lowest path found on which the guest can travel without end, over the defect's lowest form. The pair has to travel as a whole, so the vacancy must also get round the guest, or leave it and come back. A binding energy is positive where the two attract. The activation energies are the highest saddle over the lone guest on its site, with and without the cost of making the vacancy, and hold at low temperature while few guests are paired. But where a vacancy costs less than the binding energy, most guests on these sites are paired in equilibrium, so the one with equilibrium vacancies counts from the pair, and equals the migration barrier. Clusters aren't allowed for. A guest that prefers another sort of site has to pay that difference too. A removed host atom goes to a reservoir at either of two limits. Each is where the host meets that pure element (hexagonal close-packed Hf; α-rhombohedral B) or, if that comes first, where the other element's vacancies cost nothing. Each method has its own limits, which are named as in r²SCAN. These are outer bounds, which ignore antisites, the host's other compounds and any that the guest would form. A relaxation volume is by how much the defect would swell the crystal at a fixed shape (which the bulk modulus also assumes), and directions are on the conventional cell's three axes.", "known_errors": "Against measurements, the main method's activation energies with equilibrium vacancies, taken at a pure element's chemical potential or midway between the two and not at these records' narrower limits, were 51% off on average (2.25 eV, and at worst 101% too high, for Mo in MoSi₂) for 10 cases in TiC, ZrC, NbC, NiAl, MoSi₂, TiSi₂, CoSi₂ and TiN, and 9 were too high. That misses our mark for the values. The other functionals erred alike. The cell's size and the search's limits explain a part. The rest, which wasn't tested, is probably that real samples are off stoichiometry, and diffuse by clusters of defects or along boundaries. So diffusion in a real film may be many decades faster. The barrier wasn't checked apart from the other terms. In tests, a final mesh 1.6 times as dense moved 9 barriers by 0.01 eV on average (0.4% of their size, and 0.03 eV at most), and 21 vacancies' formation energies by 0.03 eV on average (1.4% of their size, and 0.13 eV at most). Cells of twice the size moved 14 barriers by 0.09 eV on average (3.0% of their size, and 0.39 eV at most), and 12 vacancies' formation energies by 0.07 eV on average (2.3% of their size, and 0.29 eV at most). VASP in our DFT code's place moved 7 barriers by 0.01 eV on average (0.3% of their size, and 0.02 eV at most), and 4 vacancies' formation energies by 0.01 eV on average (0.3% of their size, and 0.02 eV at most). The search can miss a lower path or form. Of 53 routes that a test searched again, twice as hard and with other potentials, 4 ended with a saddle or a resting form over 0.1 eV lower, and 2 with one that much higher, by up to 23% of the barrier. Binding energies are less sure in proportion. The denser mesh moved 7 of them by 0.03 eV on average (9% of their size, and 0.06 eV at most), and the larger cells moved 10 by 0.04 eV (10%, and 0.14 eV at most).", "host": {"name": "HfB₂", "structure": "AlB₂ type", "space_group": "P6/mmm (191)", "r²SCAN lattice constants, Å": [3.137, 3.137, 3.479], "r²SCAN bulk modulus, GPa": 258, "supercell": "192 sites, at least 12.55 Å from their images", "formation energy, eV per atom": {"r²SCAN": -1.07, "PBEsol": -1.08, "RPBE": -0.98, "optB86b-vdW": -1.04}, "r²SCAN mean Bader charges, e": {"Hf": 1.7, "B": -0.85}, "r²SCAN chemical potentials, in eV from the pure elements'": {"Hf-rich": {"Hf": 0.0, "B": -1.6}, "B-rich": {"Hf": -3.21, "B": 0.0}}}, "values": {"migration barrier, eV": {"r²SCAN": 4.86, "PBEsol": 4.88, "RPBE": 4.49, "optB86b-vdW": 4.72, "HSE06": 4.98}, "vacancy's formation energy, eV": {"against pure Hf": {"r²SCAN": 4.62, "PBEsol": 5.1, "RPBE": 4.33, "optB86b-vdW": 4.76}, "Hf-rich": {"r²SCAN": 4.62, "PBEsol": 5.1, "RPBE": 4.33, "optB86b-vdW": 4.76}, "B-rich": {"r²SCAN": 1.41, "PBEsol": 1.86, "RPBE": 1.39, "optB86b-vdW": 1.63}}, "activation energy with equilibrium vacancies, eV": {"Hf-rich": {"r²SCAN": 8.25, "PBEsol": 9.06, "RPBE": 7.91, "optB86b-vdW": 8.49}, "B-rich": {"r²SCAN": 5.04, "PBEsol": 5.83, "RPBE": 4.98, "optB86b-vdW": 5.36}}, "binding energy of the lowest pair, eV": {"r²SCAN": 1.23, "PBEsol": 0.91, "RPBE": 0.9, "optB86b-vdW": 0.99}, "activation energy at a fixed concentration of vacancies, eV": {"r²SCAN": 3.63, "PBEsol": 3.97, "RPBE": 3.58, "optB86b-vdW": 3.73}, "r²SCAN binding energy of a pair 5.43 Å apart, partly with the quicker settings, eV": -0.03, "the path's highest hop that moves the guest": {"in which": "an atom of Hf moves 3.05 Å and the guest moves 1.57 Å", "its top over the lowest pair, eV": {"r²SCAN": 4.86, "PBEsol": 4.88, "RPBE": 4.49, "optB86b-vdW": 4.72, "HSE06": 4.98}}, "directions": "That barrier is for travel within the (0 0 1) plane or any equivalent. A vacancy that goes further than 5.7 Å from the guest wasn't tried, and might open more directions at that barrier.", "migration barrier in all three dimensions (an upper bound), eV": {"r²SCAN": 8.58, "PBEsol": 8.53, "RPBE": 7.99, "optB86b-vdW": 8.37}, "agreement": "r²SCAN, PBEsol, RPBE and optB86b-vdW put the migration barrier from 4.49 to 4.88 eV, a spread of 8% of r²SCAN's value."}, "rates": {"about": "Each is log₁₀ of a rate in s⁻¹, as ν exp(−E/kT) with that functional's energy. ν is 3.7 THz, the frequency in a sine-shaped well of the limiting hop's r²SCAN height, length and mass. That leaves out the entropy and the number of equivalent hops, which can add two or more decades, and an error of 0.1 eV is 0.75 decades at 400 °C.", "one pair's passages over the highest saddle": {"100 °C": {"r²SCAN": -53.0, "PBEsol": -53.3, "RPBE": -48.1, "optB86b-vdW": -51.2}, "400 °C": {"r²SCAN": -23.8, "PBEsol": -23.9, "RPBE": -21.0, "optB86b-vdW": -22.8}, "800 °C": {"r²SCAN": -10.2, "PBEsol": -10.3, "RPBE": -8.5, "optB86b-vdW": -9.6}}}, "the lowest form, in r²SCAN": {"form": "The guest lies off the sites, 1.57 Å from the nearest. Empty sites: Hf (1.6 Å from the guest), Hf (1.6 Å from the guest).", "guest's nearest atoms' distances, Å": {"B": [2.01, 2.01, 2.01, 2.01]}, "guest's Bader charge, e": 1.43, "guest's Bader volume, Å³": 10.8, "guest's moment, μB": 0.0, "relaxation volume, Å³": -2.5, "atoms around the guest (x y z from it, Å)": "B 0.80 -0.46 -1.79; B -0.80 0.46 -1.79; B 0.80 -0.46 1.79; B -0.80 0.46 1.79; Hf 2.31 -1.33 0.00; Hf -2.31 1.33 0.00; B -0.76 2.27 -1.75; B -0.76 2.27 1.75; B 2.35 0.47 -1.75; B 2.35 0.47 1.75; B 0.76 -2.27 -1.75; B 0.76 -2.27 1.75; B -2.35 -0.48 -1.75; B -2.35 -0.48 1.75"}, "the highest saddle, in r²SCAN": {"on a hop in which": "an atom of Hf moves 3.05 Å and the guest moves 1.57 Å", "guest's nearest atoms' distances, Å": {"B": [2.19, 2.19, 2.37, 2.37, 2.4, 2.4, 2.76, 2.76, 2.79, 2.79], "Hf": [2.55, 2.69, 2.71]}, "guest's Bader charge, e": 0.52, "guest's Bader volume, Å³": 11.4, "guest's moment, μB": 0.0, "relaxation volume, Å³": 1.9, "atoms around the guest (x y z from it, Å)": "B -0.02 -1.28 1.77; B -0.02 -1.28 -1.78; B 1.53 -0.36 1.78; B 1.53 -0.36 -1.78; B -1.57 -0.36 1.78; B -1.57 -0.36 -1.78; Hf -0.03 2.55 0.00; Hf 1.56 -2.19 0.00; Hf -1.59 -2.19 0.00; B 1.50 1.48 1.78; B 1.50 1.48 -1.78; B -1.55 1.48 1.79; B -1.55 1.48 -1.79; Hf 3.01 0.59 0.00; Hf -3.05 0.59 0.00; B -0.02 2.35 2.12; B -0.02 2.35 -2.12"}, "path": {"about": "Energies here are r²SCAN's with the quicker settings, over form A, which is the lowest with the final ones. These hops can be repeated without end, and each round advances the guest by 1.57 Å along [0 1 0] on average.", "forms": {"A": {"energy, eV": 0.0, "form": "The guest lies off the sites, 1.57 Å from the nearest. Empty sites: Hf (1.6 Å from the guest), Hf (1.6 Å from the guest)."}}, "hops": [{"from": "A", "to": "A", "in which": "an atom of Hf moves 3.05 Å and the guest moves 1.57 Å", "top, eV": 4.79}]}, "run_times": ["r²SCAN relaxation of the perfect supercell, in our DFT code (192 atoms): 156 s on 16 vCPUs (AMD EPYC).", "r²SCAN single points at the full cutoff, on the fine mesh with a search for lower electronic states, and on the coarse mesh, in our DFT code, 6 runs (191 to 192 atoms): 553 to 2,206 s each on 32 vCPUs (AMD EPYC, Intel Xeon).", "single points in PBEsol, RPBE, optB86b-vdW, in our DFT code, 4 runs (191 to 192 atoms): 311 to 1,157 s each on 8 vCPUs (AMD EPYC, Intel Xeon).", "relaxations of a reference crystal or molecule in each functional, in our DFT code, 8 runs (2 to 36 atoms): 5 to 49 s each on 8 vCPUs (AMD EPYC).", "a search for forms and paths with the learned potential PET-OMat-S 1.0, which only proposes structures (191 atoms): 2,879 s on 8 vCPUs (Intel Xeon).", "a stretch of the search for the lowest path, which is many r²SCAN relaxations and elastic bands, in our DFT code, 6 runs (191 atoms): 1,809 to 5,430 s each on 16 vCPUs (AMD EPYC).", "single points in HSE06, in our DFT code (191 atoms): 85 s on one H100.", "a search for single sites' forms with the learned potential PET-OMat-S 1.0, which only proposes structures, 2 runs (191 to 192 atoms): 233 to 1,089 s each on 4 vCPUs (AMD EPYC).", "r²SCAN relaxations of one site, in our DFT code, 2 runs (191 to 192 atoms): 166 to 427 s each on 8 vCPUs (AMD EPYC)."]}